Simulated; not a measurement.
{"material": "Pnma TiSi(110) on Fd-3m HfW₂(100)", "family": "joints between two conductors", "design": {"substrate": "HfW2", "film": "TiSi", "fit": 1}, "method": "One abrupt interface between two stoichiometric slabs in vacuum, at 0 K, with the film strained to the substrate. Indices are on the axes of each space group's standard setting. Each crystal was relaxed beforehand in r²SCAN+rVV10 in VASP. The learned potential PET-MAD ranked its faces and endings, and with D3 chose the arrangement, and but for magnetic metals and some other magnets set the film's thinning and inner displacements and each slab's far face, which DFT holds as they are. r²SCAN+rVV10 in our DFT code (PAW, 480 eV, dipole correction) relaxed up to 6 Å on each side of the interface, and the same atoms of each slab alone, for up to three pairs of endings. The values are those of the pair with the highest work of separation less the cost of its two cuts, which is the potential's less what the bare slabs gain in DFT.", "check_against_measurements": {"summary": "The works were compared with published values for 30 pairs. The 6 pairs of solid elements, whose values rest on estimated surface energies, were 0.27 J/m² off (root mean square), but the 24 of a metal on a carbide, nitride or boride, mostly measured as liquid drops and then raised by 28% (the median by which the solid metals' calculated surface energies exceed their liquids' measured surface tensions), were 1.3 J/m² too high on average, and their differences hardly beat predicting none (1.15 against 1.26 J/m²). The work functions of 41 faces, nearly all of elements, were 0.31 eV off, and 0.11 eV too low on average. Works between other compounds, and the distance, are unchecked. About a fifth of the library was added after this comparison: most of its magnets, ordered alloys and semimetals, every crystal of over 24 atoms, and those with Pr, Nd or a noble gas.", "properties": {"work of separation": {"bar": "missed, with an error in a change of 1.18 J/m², against a bar of 0.45 and 1.44 for predicting no change", "least_change_taken_as_resolved": "1.45 J/m²"}, "contact potential": {"bar": "missed, with an error in a change of 0.41 eV, against a bar of 0.30 and 0.82 for predicting no change", "least_change_taken_as_resolved": "0.45 eV"}}}, "warnings": ["Nothing tests how far the two crystals would react in time, or whether this interface could be grown. Other faces, endings or oxygen contents can give very different values."], "caution": "Some of these results are doubtful; see the notes after them.", "substrate": {"formula": "HfW2", "space_group": "Fd-3m", "lattice_lengths_A": [7.558, 7.558, 7.558], "face": "(100)", "cells_in_the_ending": 1, "outer_planes_before_relaxing": "W₂, Hf at 0.9 Å, W₂ at 1.9 Å, Hf at 2.8 Å", "on_the_relaxed_bare_face": "each element's outermost atom lies at a depth of 0.0 Å for W and 0.8 Å for Hf", "bare_work_function_eV": 4.17}, "film": {"formula": "TiSi", "space_group": "Pnma", "lattice_lengths_A": [6.5, 3.627, 4.988], "face": "(110)", "cells_in_the_ending": 1, "outer_planes_before_relaxing": "Ti, Si₂ at 0.6 Å, Ti at 1.1 Å, Ti at 1.6 Å", "on_the_relaxed_bare_face": "each element's outermost atom lies at a depth of 0.0 Å for Ti and 0.0 Å for Si", "note": "The lattice lengths are the unstrained crystal's, and the bare levels the strained film's.", "bare_work_function_eV": 4.13}, "fit": "3 cells of TiSi(110) on 4 of HfW₂(100), with [1-10] along [001], in 114.3 Å² and 180 atoms; the film is strained by +1.5% and +1.0% in the plane and −0.4% along its normal", "values": {"work_of_separation_J_per_m2": 4.32, "shortest_distance_across_A": 2.35, "contact_potential_eV": -0.03}, "standard_errors": {}, "definitions": {"work_of_separation_J_per_m2": "The energy to part the interface into two relaxed slabs, with the film still strained.", "shortest_distance_across_A": "The shortest distance between an atom of the substrate and one of the film.", "contact_potential_eV": "The film's work function less the substrate's, on the bare faces that join."}, "search": ["the learned potential PET-MAD, with D3's dispersion, relaxed 64 placings of 4 pairs of endings, and has a work of separation of 4.51 J/m² for this one", "HfW₂ ends, before relaxing and in one cell of its face, in W₂, Hf at 0.9 Å, W₂ at 1.9 Å, Hf at 2.8 Å", "TiSi ends, before relaxing and in one cell of its face, in Ti, Si₂ at 0.6 Å, Ti at 1.1 Å, Ti at 1.6 Å"], "other_endings": ["in the same DFT with HfW₂ ending in Hf, W₂ at 0.9 Å, Hf at 1.9 Å, W₂ at 2.8 Å, which ranks 0.18 J/m² behind: contact potential +0.22 eV and work of separation 4.14 J/m², with a bare work function of 3.92 eV for HfW₂ and Ti–W nearest across (its joined cell's furthest atom, of Ti, moved 2.15 Å; less sure, for a rearranged joined cell and the start of a reaction or of mixing)", "in the same DFT with HfW₂ ending in Hf, W₂ at 0.9 Å, Hf at 1.9 Å, W₂ at 2.8 Å and TiSi ending in Si, Ti at 0.4 Å, Ti at 0.9 Å, Si₂ at 1.4 Å (the cut goes through a plane of Si₂, and leaves it partly filled, with Si), which ranks 0.25 J/m² behind: contact potential +0.47 eV and work of separation 4.13 J/m², with a bare work function of 3.92 eV for HfW₂, a bare work function of 4.39 eV for TiSi and Si–W nearest across (its joined cell's furthest atom, of Si, moved 1.87 Å; less sure, for a rearranged joined cell)"], "bonding": "shortest distance across 2.35 Å (Si–W, the film's atom first); contacts within 1.17 times their covalent radii and 0.7 Å of both atoms' shortest: Si–W 21.0 per nm² at 2.35–3.07 Å, Ti–W 15.8 per nm² at 2.53–3.24 Å, Si–Hf 6.1 per nm² at 2.71–3.03 Å, Ti–Hf 4.4 per nm² at 2.78–3.51 Å", "structure": {"cell_A": [[5.344, 5.344, 0.0], [-10.689, 10.689, 0.0], [0.0, 0.0, 38.4]], "symbols": "Hf W W Hf W W Hf W W Hf W W Hf W W Hf W W Hf W W Hf W W Hf W W Hf W W Hf W W Hf W W Hf W W Hf W W Hf W W Hf W W Hf W W Hf W W Hf W W Hf W W Hf W W Hf W W Hf W W Hf W W Hf W W Hf W W Hf W W Hf W W Ti Si Si Ti Ti Si Si Ti Ti Si Si Ti Ti Si Si Ti Ti Si Si Ti Ti Si Si Ti Ti Si Si Ti Ti Si Si Ti Ti Si Si Ti Ti Si Si Ti Ti Si Si Ti Ti Si Si Ti Ti Si Si Ti Ti Si Si Ti Ti Si Si Ti Ti Si Si Ti Ti Si Si Ti Ti Si Si Ti Ti Si Si Ti Ti Si Si Ti Ti Si Si Ti Ti Si Si Ti Ti Si Si Ti Ti Si Si Ti", "substrate_atoms": 84, "positions_from_the_learned_potential_A": [[-5.33, 8.02, 6.83], [-2.67, 6.67, 7.55], [-2.66, 9.37, 7.55], [-5.34, 5.34, 8.48], [-4.0, 8.02, 9.41], [-1.33, 8.02, 9.41], [-2.67, 5.34, 10.34], [-5.34, 9.36, 11.3], [-5.34, 6.68, 11.3], [-2.67, 8.02, 12.25], [-1.34, 5.34, 13.19], [-4.01, 5.34, 13.19], [-5.35, 8.01, 14.15], [-2.69, 6.66, 15.1], [-2.7, 9.34, 15.08], [-5.35, 5.36, 16.04], [-4.12, 8.0, 17.0], [-1.4, 7.95, 16.9], [-2.62, 5.39, 17.99], [-5.48, 9.44, 19.0], [-5.33, 6.68, 19.22], [-5.33, 13.36, 6.83], [-2.67, 12.01, 7.55], [-8.01, 9.37, 7.55], [-5.34, 10.69, 8.48], [-4.0, 13.36, 9.41], [-6.68, 8.02, 9.41], [-2.67, 10.69, 10.34], [-5.34, 14.7, 11.3], [-5.34, 12.02, 11.3], [-2.67, 13.36, 12.25], [-1.34, 10.69, 13.19], [-4.01, 10.69, 13.19], [-5.33, 13.36, 14.11], [-2.67, 12.01, 15.1], [-8.0, 9.34, 15.08], [-5.37, 10.68, 16.04], [-3.99, 13.35, 16.94], [-6.7, 7.98, 17.06], [-2.79, 10.71, 17.88], [-5.35, 14.76, 18.72], [-5.54, 12.04, 18.8], [0.01, 2.67, 6.83], [-8.01, 12.01, 7.55], [2.68, 4.02, 7.55], [-10.68, 10.69, 8.48], [1.34, 2.67, 9.41], [-6.68, 13.36, 9.41], [-8.01, 10.69, 10.34], [0.0, 4.01, 11.3], [0.0, 1.33, 11.3], [2.67, 2.67, 12.25], [-6.68, 10.69, 13.19], [-9.35, 10.69, 13.19], [-0.01, 2.68, 14.15], [-8.03, 12.02, 15.04], [2.67, 4.04, 15.05], [0.02, 0.03, 16.03], [1.33, 2.69, 16.97], [-6.66, 13.38, 16.8], [-8.0, 10.72, 17.79], [0.4, 4.0, 19.25], [0.28, 1.28, 19.09], [0.01, 8.02, 6.83], [2.68, 6.67, 7.55], [-2.66, 4.02, 7.55], [0.01, 5.34, 8.48], [1.34, 8.02, 9.41], [-1.33, 2.67, 9.41], [2.67, 5.34, 10.34], [0.0, 9.36, 11.3], [0.0, 6.68, 11.3], [-2.67, 2.67, 12.25], [4.01, 5.34, 13.19], [1.34, 5.34, 13.19], [0.01, 8.02, 14.16], [2.69, 6.72, 15.1], [-2.67, 4.01, 15.15], [0.03, 5.33, 16.05], [1.4, 8.07, 17.07], [-1.22, 2.7, 17.07], [2.75, 5.43, 17.81], [-0.45, 9.49, 18.67], [0.04, 6.52, 18.7], [1.23, 3.96, 31.57], [-8.27, 12.28, 31.52], [2.85, 5.84, 31.28], [-6.55, 14.11, 30.64], [-1.79, 2.84, 30.22], [-0.48, 0.5, 30.05], [-0.01, 4.54, 29.53], [1.19, 2.27, 29.17], [2.36, 5.24, 28.71], [-7.17, 13.68, 28.27], [-1.28, 1.68, 28.03], [-5.33, 15.35, 27.63], [-0.61, 4.03, 27.12], [0.71, 1.65, 26.73], [1.22, 5.73, 26.46], [2.41, 3.47, 26.05], [3.56, 6.45, 25.57], [-5.94, 14.88, 25.23], [-0.1, 2.9, 24.83], [-9.49, 11.23, 24.43], [0.61, 5.26, 24.02], [1.88, 2.87, 23.58], [2.47, 6.95, 23.37], [3.59, 4.66, 23.06], [-0.56, 2.37, 22.25], [-10.25, 10.76, 21.92], [1.27, 4.21, 21.68], [-8.29, 12.47, 21.33], [1.63, 6.62, 21.04], [-7.79, 13.55, 19.05], [-1.89, 2.61, 19.58], [3.59, 5.0, 20.47], [-5.9, 11.08, 31.57], [-4.7, 8.72, 31.52], [-4.28, 12.96, 31.28], [-2.99, 10.55, 30.64], [-8.92, 9.96, 30.22], [-7.61, 7.63, 30.05], [-7.13, 11.67, 29.53], [-5.93, 9.4, 29.17], [-4.77, 12.37, 28.71], [-3.61, 10.12, 28.27], [-8.41, 8.81, 28.03], [-1.77, 11.79, 27.63], [-7.73, 11.16, 27.12], [-6.42, 8.78, 26.73], [-5.91, 12.86, 26.46], [-4.72, 10.59, 26.05], [-3.57, 13.58, 25.57], [-2.4, 11.32, 25.17], [-7.23, 10.05, 24.87], [-5.93, 7.68, 24.4], [-6.52, 12.38, 23.95], [-5.24, 10.05, 23.59], [-4.68, 14.11, 23.4], [-3.52, 11.81, 22.87], [-7.72, 9.38, 22.44], [-6.46, 7.12, 21.72], [-6.08, 11.08, 21.41], [-4.63, 8.82, 21.48], [-5.32, 13.52, 21.13], [-3.93, 11.08, 20.41], [-8.77, 10.1, 20.25], [-2.66, 13.15, 19.66], [-2.34, 7.52, 31.57], [-1.14, 5.15, 31.52], [-0.71, 9.4, 31.28], [0.57, 6.99, 30.64], [-5.35, 6.4, 30.22], [-4.05, 4.07, 30.05], [-3.57, 8.11, 29.53], [-2.37, 5.84, 29.17], [-1.2, 8.81, 28.71], [-0.05, 6.56, 28.27], [-4.84, 5.24, 28.03], [1.79, 8.23, 27.63], [-4.17, 7.59, 27.12], [-2.85, 5.21, 26.73], [-2.34, 9.29, 26.46], [-1.16, 7.03, 26.05], [-0.0, 10.01, 25.57], [1.19, 7.75, 25.21], [-3.66, 6.49, 24.88], [-2.33, 4.1, 24.56], [-2.95, 8.83, 24.02], [-1.64, 6.42, 23.61], [-1.14, 10.57, 23.33], [0.07, 8.3, 23.01], [-4.16, 5.86, 22.48], [-2.85, 3.63, 22.2], [-2.5, 7.61, 21.77], [-1.15, 5.3, 21.29], [-1.73, 10.05, 20.96], [-0.53, 7.8, 20.64], [-3.01, 8.24, 19.26], [-4.02, 4.03, 20.2]], "relaxed_positions_A": [[-5.33, 8.02, 6.83], [-2.67, 6.67, 7.55], [-2.66, 9.37, 7.55], [-5.34, 5.34, 8.48], [-4.0, 8.02, 9.41], [-1.33, 8.02, 9.41], [-2.67, 5.34, 10.34], [-5.34, 9.36, 11.3], [-5.34, 6.68, 11.3], [-2.67, 8.02, 12.25], [-1.34, 5.34, 13.19], [-4.01, 5.34, 13.19], [-5.35, 8.01, 14.14], [-2.7, 6.68, 15.07], [-2.69, 9.35, 15.07], [-5.36, 5.37, 16.02], [-4.09, 8.03, 16.97], [-1.38, 8.0, 16.92], [-2.7, 5.46, 17.82], [-5.41, 9.38, 18.98], [-5.35, 6.67, 19.19], [-5.33, 13.36, 6.83], [-2.67, 12.01, 7.55], [-8.01, 9.37, 7.55], [-5.34, 10.69, 8.48], [-4.0, 13.36, 9.41], [-6.68, 8.02, 9.41], [-2.67, 10.69, 10.34], [-5.34, 14.7, 11.3], [-5.34, 12.02, 11.3], [-2.67, 13.36, 12.25], [-1.34, 10.69, 13.19], [-4.01, 10.69, 13.19], [-5.33, 13.37, 14.11], [-2.65, 12.02, 15.08], [-8.0, 9.35, 15.08], [-5.34, 10.67, 16.03], [-3.99, 13.34, 16.93], [-6.67, 7.96, 17.04], [-2.74, 10.67, 17.87], [-5.28, 14.72, 18.74], [-5.46, 11.99, 18.76], [0.01, 2.67, 6.83], [-8.01, 12.01, 7.55], [2.68, 4.02, 7.55], [-10.68, 10.69, 8.48], [1.34, 2.67, 9.41], [-6.68, 13.36, 9.41], [-8.01, 10.69, 10.34], [0.0, 4.01, 11.3], [0.0, 1.33, 11.3], [2.67, 2.67, 12.25], [-6.68, 10.69, 13.19], [-9.35, 10.69, 13.19], [-0.01, 2.68, 14.16], [-8.03, 12.03, 15.05], [2.66, 4.04, 15.07], [0.02, 0.05, 16.05], [1.3, 2.69, 16.98], [-6.64, 13.38, 16.82], [-7.94, 10.7, 17.77], [0.31, 4.0, 19.27], [0.55, 1.19, 19.13], [0.01, 8.02, 6.83], [2.68, 6.67, 7.55], [-2.66, 4.02, 7.55], [0.01, 5.34, 8.48], [1.34, 8.02, 9.41], [-1.33, 2.67, 9.41], [2.67, 5.34, 10.34], [0.0, 9.36, 11.3], [0.0, 6.68, 11.3], [-2.67, 2.67, 12.25], [4.01, 5.34, 13.19], [1.34, 5.34, 13.19], [0.01, 8.01, 14.14], [2.69, 6.71, 15.13], [-2.67, 4.01, 15.12], [-0.0, 5.32, 16.03], [1.31, 8.06, 16.99], [-1.32, 2.73, 17.18], [2.67, 5.42, 17.87], [-0.32, 9.49, 18.75], [-0.06, 6.5, 18.74], [1.21, 3.87, 31.62], [-8.28, 12.19, 31.57], [2.83, 5.75, 31.33], [-6.57, 14.03, 30.69], [-1.81, 2.75, 30.27], [-0.5, 0.42, 30.1], [-0.02, 4.46, 29.59], [1.18, 2.19, 29.22], [2.34, 5.16, 28.77], [-7.19, 13.6, 28.32], [-1.3, 1.59, 28.08], [-5.35, 15.27, 27.68], [-0.62, 3.94, 27.17], [0.69, 1.56, 26.79], [1.2, 5.64, 26.51], [2.39, 3.38, 26.1], [3.54, 6.36, 25.63], [-5.95, 14.79, 25.28], [-0.12, 2.82, 24.87], [-9.5, 11.15, 24.48], [0.61, 5.19, 24.05], [1.88, 2.79, 23.62], [2.46, 6.93, 23.41], [3.59, 4.63, 23.12], [-0.58, 2.29, 22.27], [-10.21, 10.67, 21.96], [1.27, 4.09, 21.7], [-8.25, 12.39, 21.38], [1.67, 6.46, 21.07], [-7.81, 13.44, 19.06], [-1.6, 1.95, 19.73], [3.65, 4.77, 20.51], [-5.92, 11.0, 31.62], [-4.72, 8.63, 31.57], [-4.29, 12.87, 31.33], [-3.01, 10.46, 30.69], [-8.93, 9.88, 30.27], [-7.62, 7.54, 30.1], [-7.15, 11.58, 29.59], [-5.95, 9.31, 29.22], [-4.78, 12.28, 28.77], [-3.63, 10.03, 28.32], [-8.42, 8.72, 28.08], [-1.79, 11.7, 27.68], [-7.75, 11.07, 27.17], [-6.43, 8.69, 26.79], [-5.92, 12.77, 26.51], [-4.74, 10.51, 26.1], [-3.58, 13.49, 25.63], [-2.4, 11.23, 25.2], [-7.22, 9.97, 24.91], [-5.93, 7.6, 24.45], [-6.52, 12.31, 24.01], [-5.23, 9.97, 23.62], [-4.68, 14.05, 23.44], [-3.5, 11.76, 22.9], [-7.71, 9.33, 22.49], [-6.44, 7.07, 21.75], [-6.04, 11.03, 21.5], [-4.57, 8.77, 21.5], [-5.24, 13.43, 21.13], [-3.92, 11.07, 20.44], [-8.68, 10.02, 20.29], [-2.61, 13.11, 19.61], [-2.35, 7.43, 31.62], [-1.16, 5.07, 31.57], [-0.73, 9.31, 31.33], [0.56, 6.9, 30.69], [-5.37, 6.31, 30.27], [-4.06, 3.98, 30.1], [-3.59, 8.02, 29.59], [-2.39, 5.75, 29.22], [-1.22, 8.72, 28.77], [-0.06, 6.47, 28.32], [-4.86, 5.16, 28.08], [1.78, 8.14, 27.68], [-4.19, 7.51, 27.17], [-2.87, 5.13, 26.79], [-2.36, 9.21, 26.51], [-1.17, 6.94, 26.1], [-0.02, 9.93, 25.63], [1.18, 7.67, 25.27], [-3.67, 6.41, 24.9], [-2.36, 4.03, 24.54], [-2.95, 8.76, 24.04], [-1.65, 6.36, 23.66], [-1.1, 10.52, 23.34], [0.06, 8.24, 23.1], [-4.14, 5.83, 22.4], [-2.91, 3.58, 22.12], [-2.41, 7.59, 21.77], [-1.08, 5.32, 21.35], [-1.72, 10.02, 20.97], [-0.34, 7.87, 20.69], [-2.86, 8.14, 19.23], [-3.4, 3.51, 19.69]], "largest_force_eV_per_A": 0.052}, "notes_on_the_results": {"warnings": ["The joined cell has rearranged, moving an atom of Si in TiSi by 3.0 Å, and another search could end elsewhere.", "The crystals have begun to react or mix, and the values include that. These atoms have lost at least half of their shortest bonds to their own crystal, and are bonded to the other: 1 Si of TiSi (from Ti to W)."]}, "run_times": ["structure search with the learned potential PET-MAD and D3 (180 atoms): 453 s on 16 vCPUs (AMD EPYC).", "r²SCAN+rVV10 relaxation of a slab in our DFT code, 7 runs (84 to 180 atoms): 132 to 1,879 s each on 16 vCPUs (Intel Xeon).", "r²SCAN+rVV10 single point of a slab in our DFT code, 7 runs (84 to 180 atoms): 36 to 622 s each on 16 vCPUs (Intel Xeon)."]}